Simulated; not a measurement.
{"material": "amorphous SiO₂/largely crystalline HfO₂ with an oxide layer of 75% Li and 25% Y", "family": "dipole layers between amorphous silica and largely crystalline hafnia", "design": {"dopant": "Y", "codopant": "Li", "share": 75}, "added_cations_1e14_per_cm2": {"Li": 5.44, "Y": 1.81}, "method": "Learned potentials made this structure. NEP89 quenched the two films, and PET-MAD relaxed them, and then, with every mass set to 25 u, melted the middle of the stack at 5000 K, held it at 3200 K for 4.5 ps, cooled it to 1400 K in 9 ps and then to 100 K, and relaxed it. r²SCAN at 500 eV (PAW, Γ point, dipole correction) then relaxed it for up to 12 steps, towards 0.12 eV/Å. Atoms tagged 0 stayed where the potentials put them, and those tagged 2 moved as one body. The undoped stacks' and crystalline oxides' values were calculated beforehand in the DFT code, with the same PAW files. A threshold shift is the vacuum step of a blank, which is the same stack with a layer of HfO₂, less this stack's.", "check_against_measurements": "This method missed its check: for six elements, differences between mean shifts were 0.32 V off, where 0.25 was allowed and predicting no change gives 0.44. That supports a large change's direction, and not its size. The other quantities are unchecked. No measured shift was compared for Li. Measured with Y alone, in other stacks: −0.14 V for 0.1 nm of its oxide, and −0.22 V for 0.7 nm (Zheng et al., IEEE Transactions on Electron Devices, 2022).", "limits": "There is no silicon channel, gate metal or fixed charge, and the layer was put at the interface by hand. The potentials have no explicit long-range electrostatics. PET-MAD's energies favour large dipoles more than r²SCAN's do, so it probably exaggerates differences between layers. The slab's free faces can set its gap. The melt's height is fixed by an assumed volume for each oxide, which the added thickness mostly repeats.", "note": "This is one small glass. Its step scatters from glass to glass by 0.6 to 1.2 V, depending on the layer, so only the mean of many is a prediction. A state's shares are as the DFT code divides it among the atoms, and another division would give other shares.", "zero_of_the_shifts": "The blank only adds HfO₂ to HfO₂, which should shift nothing, yet its vacuum step lies 0.26 ± 0.05 V from that of the stack with no layer, for an unknown cause. So the zero of these shifts is unsure by about that much, and those from the blank were mostly more negative than the measured ones.", "threshold_shift_of_all_cells_V": {"mean": -0.751, "standard_error": 0.082, "cells": 127, "mean_from_the_stack_with_no_layer": -0.49}, "r2SCAN": {"vacuum_step_hafnia_less_silica_eV": -1.84, "slab_gap_eV": 3.932, "highest_filled_state_shares": {"O": 0.94, "Si": 0.0, "Hf": 0.04, "Y": 0.01, "Li": 0.01}, "lowest_empty_state_shares": {"O": 0.4, "Si": 0.0, "Hf": 0.6, "Y": 0.0, "Li": 0.0}, "threshold_shift_V": 1.092, "largest_force_left_eV_per_angstrom": 0.09, "dopants": {"Li": {"effective_coordination_number": 2.88, "oxygen_bond_angstrom": 1.944, "share_of_its_oxygens_on_Si": 0.57, "share_of_its_oxygens_on_Hf": 0.43}, "Y": {"effective_coordination_number": 5.45, "oxygen_bond_angstrom": 2.258, "share_of_its_oxygens_on_Si": 0.2, "share_of_its_oxygens_on_Hf": 0.8}}, "Si_O_Si_bridges": 42, "oxygens_on_one_Si": 12, "O_O_bonds": 0}, "structure_from_the_learned_potentials": {"cell_angstrom": [10.5, 10.5, 28.0], "elements": "O Si Si O Si Si O O O O O O O O Si Si O Si O O Si O Si O O O O O O O O O Si Si Si Si O Si O O O O O O O O O Si Si Si O O Si O Si Si Si O O Si O Si O O O O O O O O Si O O O O Hf O Hf Hf O O Hf O O Hf O O O O O O O O O Hf O O O O Hf Hf O Hf Hf Hf O O Hf O Hf O O Hf Hf Hf O Hf O Hf Hf O Hf O O O O O O O O O O O O Hf O O Hf O O Hf Hf O O Y Li O O Li O O O Y Li O Li Li Li", "tags": "00111101010010011110101010000111100000111001111110000100010111100000100121211221211121122222111212121221122221222221121211111112212111122221121211111111111111", "positions_angstrom": [[3.792, 8.636, 7.739], [7.759, 6.128, 6.006], [8.594, 1.009, 8.682], [3.612, 10.414, 14.173], [10.267, 8.915, 8.907], [3.164, 8.894, 13.911], [2.529, 9.743, 5.81], [4.285, 5.014, 9.931], [0.84, 8.974, 7.613], [9.643, 7.415, 8.952], [9.82, 1.981, 8.142], [0.315, 0.647, 6.122], [0.482, 9.377, 10.265], [5.934, 2.507, 5.716], [5.158, 8.145, 8.48], [5.579, 2.39, 11.973], [8.556, 4.502, 12.619], [3.082, 1.719, 8.863], [5.056, 2.029, 13.538], [5.305, 6.587, 8.098], [0.829, 2.291, 13.846], [7.894, 6.068, 7.617], [5.264, 5.221, 11.223], [7.062, 10.428, 5.67], [6.768, 5.69, 10.886], [6.581, 5.103, 5.558], [7.075, 1.338, 7.868], [5.059, 8.904, 5.433], [7.426, 7.683, 5.597], [4.993, 8.312, 10.092], [3.495, 8.67, 12.293], [6.207, 2.778, 10.286], [8.308, 5.528, 11.418], [0.003, 4.905, 6.145], [1.467, 10.311, 6.895], [2.9, 5.617, 5.939], [6.392, 8.9, 7.738], [5.436, 4.038, 6.024], [8.802, 6.971, 12.01], [4.604, 6.47, 12.0], [4.544, 1.332, 11.132], [0.161, 3.307, 5.992], [8.515, 2.015, 5.819], [6.161, 8.533, 12.585], [1.546, 8.808, 13.977], [6.524, 0.126, 10.081], [5.27, 3.989, 12.255], [7.644, 0.566, 11.196], [5.55, 1.403, 9.791], [7.073, 1.446, 6.25], [10.377, 5.223, 7.744], [4.625, 1.343, 8.447], [3.629, 8.592, 6.103], [9.04, 5.101, 10.005], [6.535, 8.962, 6.099], [9.963, 1.967, 6.522], [4.356, 5.309, 8.363], [2.382, 2.164, 13.334], [9.2, 5.596, 5.424], [3.66, 1.512, 14.11], [2.435, 2.708, 9.829], [4.911, 8.033, 11.718], [9.044, 9.971, 8.456], [1.372, 5.433, 5.471], [4.016, 4.548, 5.352], [2.956, 5.472, 7.565], [5.168, 4.098, 7.639], [2.117, 0.875, 7.969], [10.42, 1.938, 12.589], [3.246, 7.139, 5.532], [9.157, 5.873, 8.597], [7.062, 1.598, 12.304], [4.255, 7.484, 22.648], [3.85, 7.899, 14.979], [0.757, 10.298, 22.603], [6.022, 9.964, 18.476], [4.1, 8.972, 18.907], [0.757, 3.679, 21.113], [4.257, 8.93, 21.126], [7.812, 3.127, 14.894], [6.009, 5.094, 20.631], [2.604, 5.266, 18.51], [7.589, 6.434, 18.84], [5.976, 8.538, 17.047], [4.256, 3.678, 21.115], [4.514, 0.851, 18.235], [9.627, 4.083, 16.847], [6.009, 10.343, 20.641], [0.756, 5.044, 22.588], [7.754, 10.298, 22.602], [7.759, 5.045, 22.588], [2.507, 5.092, 20.632], [7.785, 3.796, 18.951], [9.622, 9.242, 16.832], [2.527, 10.395, 18.5], [7.754, 2.24, 22.644], [7.839, 9.03, 19.0], [7.754, 7.485, 22.646], [8.704, 1.389, 10.252], [6.006, 6.34, 22.218], [7.929, 7.495, 16.99], [4.255, 2.238, 22.646], [0.757, 8.932, 21.128], [0.772, 2.904, 16.767], [8.089, 8.374, 13.169], [2.507, 2.564, 20.831], [9.507, 7.817, 20.836], [7.756, 8.931, 21.127], [9.505, 10.344, 20.646], [6.142, 5.076, 18.331], [6.006, 7.817, 20.835], [2.506, 10.345, 20.644], [9.506, 6.339, 22.218], [9.505, 1.097, 22.227], [2.506, 6.34, 22.218], [0.716, 9.484, 19.021], [9.322, 5.205, 18.537], [0.756, 2.24, 22.643], [9.352, 10.384, 18.464], [6.006, 1.093, 22.225], [2.062, 1.727, 17.946], [0.374, 9.776, 15.291], [9.774, 6.763, 17.45], [9.904, 1.587, 17.605], [4.525, 6.179, 17.818], [5.788, 3.424, 17.006], [7.344, 5.53, 16.63], [9.506, 2.565, 20.832], [4.26, 10.296, 22.6], [3.685, 2.035, 15.611], [4.258, 5.044, 22.588], [9.422, 9.604, 14.101], [0.746, 4.273, 18.901], [7.43, 0.695, 17.829], [3.842, 7.908, 16.978], [9.507, 5.092, 20.63], [6.005, 2.565, 20.832], [7.755, 3.679, 21.113], [2.507, 7.818, 20.836], [4.222, 3.94, 19.036], [3.998, 2.608, 17.426], [2.506, 1.095, 22.226], [2.281, 9.434, 16.77], [0.756, 7.484, 22.647], [7.88, 2.62, 16.964], [10.187, 0.082, 11.592], [2.164, 6.987, 17.736], [8.164, 7.289, 14.937], [0.632, 7.998, 17.741], [0.488, 3.636, 14.715], [2.499, 4.063, 16.93], [0.748, 1.261, 15.193], [8.839, 4.965, 14.813], [8.511, 2.638, 13.058], [8.441, 9.847, 11.781], [1.736, 8.667, 11.375], [5.925, 3.262, 14.774], [0.973, 2.652, 11.0]]}, "structure_after_r2SCAN": {"cell_angstrom": [10.5, 10.5, 28.0], "elements": "O Si Si O Si Si O O O O O O O O Si Si O Si O O Si O Si O O O O O O O O O Si Si Si Si O Si O O O O O O O O O Si Si Si O O Si O Si Si Si O O Si O Si O O O O O O O O Si O O O O Hf O Hf Hf O O Hf O O Hf O O O O O O O O O Hf O O O O Hf Hf O Hf Hf Hf O O Hf O Hf O O Hf Hf Hf O Hf O Hf Hf O Hf O O O O O O O O O O O O Hf O O Hf O O Hf Hf O O Y Li O O Li O O O Y Li O Li Li Li", "tags": "00111101010010011110101010000111100000111001111110000100010111100000100121211221211121122222111212121221122221222221121211111112212111122221121211111111111111", "positions_angstrom": [[3.792, 8.636, 7.739], [7.759, 6.128, 6.006], [8.584, 1.0, 8.66], [3.46, 10.309, 14.049], [10.244, 8.917, 8.873], [2.917, 8.822, 13.787], [2.529, 9.743, 5.81], [4.25, 4.994, 9.928], [0.84, 8.974, 7.613], [9.635, 7.414, 8.942], [9.82, 1.981, 8.142], [0.315, 0.647, 6.122], [0.429, 9.391, 10.237], [5.934, 2.507, 5.716], [5.158, 8.145, 8.48], [5.494, 2.316, 11.967], [8.481, 4.415, 12.548], [3.076, 1.724, 8.866], [4.878, 1.958, 13.498], [5.305, 6.587, 8.098], [0.64, 2.2, 13.716], [7.894, 6.068, 7.617], [5.227, 5.163, 11.219], [7.062, 10.428, 5.67], [6.723, 5.612, 10.834], [6.581, 5.103, 5.558], [7.075, 1.338, 7.868], [5.059, 8.904, 5.433], [7.426, 7.683, 5.597], [4.941, 8.28, 10.086], [3.314, 8.546, 12.198], [6.17, 2.733, 10.315], [8.254, 5.47, 11.38], [0.003, 4.905, 6.145], [1.467, 10.311, 6.895], [2.9, 5.617, 5.939], [6.392, 8.9, 7.738], [5.436, 4.038, 6.024], [8.704, 6.906, 12.014], [4.598, 6.418, 12.014], [4.465, 1.287, 11.079], [0.161, 3.307, 5.992], [8.515, 2.015, 5.819], [5.988, 8.574, 12.579], [1.291, 8.823, 13.788], [6.464, 0.071, 10.041], [5.229, 3.932, 12.266], [7.58, 0.484, 11.16], [5.524, 1.368, 9.785], [7.073, 1.446, 6.25], [10.377, 5.223, 7.744], [4.625, 1.343, 8.447], [3.629, 8.592, 6.103], [9.045, 5.089, 9.995], [6.535, 8.962, 6.099], [9.963, 1.967, 6.522], [4.356, 5.309, 8.363], [2.191, 2.057, 13.202], [9.2, 5.596, 5.424], [3.46, 1.41, 13.993], [2.381, 2.736, 9.778], [4.79, 7.991, 11.691], [9.029, 9.967, 8.404], [1.372, 5.433, 5.471], [4.016, 4.548, 5.352], [2.956, 5.472, 7.565], [5.168, 4.098, 7.639], [2.117, 0.875, 7.969], [10.24, 1.842, 12.46], [3.246, 7.139, 5.532], [9.157, 5.873, 8.597], [6.946, 1.46, 12.301], [3.883, 7.393, 22.502], [3.509, 7.784, 14.866], [0.385, 10.207, 22.458], [5.671, 9.875, 18.326], [3.738, 8.866, 18.757], [0.385, 3.587, 20.968], [3.885, 8.839, 20.98], [7.515, 3.107, 14.742], [5.637, 5.002, 20.486], [2.249, 5.162, 18.364], [7.228, 6.325, 18.698], [5.621, 8.434, 16.918], [3.884, 3.586, 20.97], [4.158, 0.758, 18.14], [9.293, 3.968, 16.704], [5.637, 10.252, 20.496], [0.384, 4.952, 22.442], [7.382, 10.206, 22.457], [7.387, 4.953, 22.443], [2.135, 5.001, 20.487], [7.425, 3.678, 18.796], [9.323, 9.135, 16.714], [2.172, 10.29, 18.364], [7.382, 2.149, 22.498], [7.473, 8.932, 18.858], [7.382, 7.393, 22.501], [8.639, 1.344, 10.238], [5.634, 6.248, 22.072], [7.581, 7.4, 16.871], [3.882, 2.147, 22.501], [0.385, 8.84, 20.983], [0.446, 2.792, 16.625], [7.912, 8.327, 13.101], [2.135, 2.472, 20.685], [9.135, 7.726, 20.691], [7.384, 8.84, 20.981], [9.133, 10.252, 20.501], [5.791, 4.964, 18.177], [5.634, 7.726, 20.69], [2.134, 10.253, 20.498], [9.134, 6.247, 22.073], [9.133, 1.005, 22.082], [2.134, 6.248, 22.072], [0.361, 9.385, 18.886], [8.965, 5.085, 18.394], [0.384, 2.149, 22.497], [8.993, 10.275, 18.309], [5.634, 1.001, 22.079], [1.722, 1.617, 17.812], [0.146, 9.708, 15.211], [9.422, 6.644, 17.321], [9.564, 1.459, 17.431], [4.164, 6.058, 17.66], [5.446, 3.329, 16.851], [6.99, 5.442, 16.488], [9.133, 2.474, 20.687], [3.888, 10.205, 22.454], [3.36, 1.907, 15.498], [3.885, 4.952, 22.443], [9.145, 9.568, 14.08], [0.388, 4.165, 18.768], [7.077, 0.573, 17.635], [3.505, 7.788, 16.861], [9.135, 5.001, 20.485], [5.632, 2.473, 20.686], [7.383, 3.588, 20.968], [2.135, 7.727, 20.69], [3.871, 3.843, 18.898], [3.663, 2.502, 17.295], [2.134, 1.003, 22.08], [1.927, 9.339, 16.62], [0.384, 7.393, 22.502], [7.536, 2.507, 16.777], [10.114, 0.027, 11.539], [1.808, 6.89, 17.608], [7.891, 7.201, 14.837], [0.261, 7.894, 17.608], [0.254, 3.53, 14.59], [2.161, 3.956, 16.798], [0.524, 1.17, 15.06], [8.595, 4.922, 14.72], [8.361, 2.577, 12.985], [8.374, 9.736, 11.682], [1.548, 8.524, 11.349], [5.632, 3.356, 14.639], [0.744, 2.606, 10.769]]}, "run_times": ["melt and quench of 2 cells with the learned potential PET-MAD, 64 runs (158 atoms): 1,985 to 5,179 s each on 4 vCPUs (AMD EPYC, Intel Xeon).", "r²SCAN relaxation, 127 runs (158 atoms): 90 to 595 s each on 16 vCPUs (AMD EPYC, Intel Xeon).", "HSE06 single point, 4 runs (158 atoms): 403 to 1,016 s each on 16 vCPUs (AMD EPYC, Intel Xeon)."]}